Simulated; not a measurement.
{"formula": "Zr3InS", "space_group": "C2/m", "property": "orbital make-up of the electronic states", "method": {"name": "r²SCAN, with Löwdin's projections of the states", "program": "our DFT code", "known_error": "In our tests on 61 crystals, our DFT code and VASP agreed within 0.05 eV on a centre and 1 point on a share nine times in ten, but another choice of orbitals often changes a share by 10 to 60% of itself, and typically moves a centre by 0.1 eV, or by 0.3 for an early metal's d and 0.7 for a metal's p."}, "notes": ["Our DFT code projects the states on free atoms' orbitals, made orthogonal by Löwdin's method, and our own script averages over energy, so counts and shares are approximate.", "A shell's centre is the mean energy of the middle 80% of its filled states, over all its element's atoms, and its marks are the means around their 10% and 90% points. Its count includes its share of the bonds, so a formally empty shell has one too.", "Energies are from the Fermi level, and states are counted down to −17 eV. A shell may have gaps between its marks, so its centre is a mean and needn't be a level. Weight in a distant band can pull a mark far out, and the centre too.", "Densities of states are of both spins, and are converged to about 5%, except beside narrow peaks and in dips. Those at the Fermi level are averaged over about 0.1 eV, so beside a steep edge they take in its tail.", "The rest of the states lies in shells that aren't named, such as most elements' outer s, or in no orbital, as between the atoms. Most metals' empty p shells aren't projected on, so their neighbours' counts and shares take in part of that weight.", "These states are calculated without spin–orbit coupling, which would split In 5p."], "structure": {"cell": {"a": 14.052, "b": 3.61, "c": 8.363, "beta": 95.3}, "sites": [["Zr", "4i", 0.0351, 0, 0.2543], ["Zr", "4i", 0.2545, 0, 0.6626], ["Zr", "4i", 0.3788, 0, 0.0508], ["In", "4i", 0.4056, 0, 0.4371], ["S", "4i", 0.1967, 0, 0.1351]], "relaxed_in": "r²SCAN", "starting_structure": "a calculated one from the Alexandria database"}, "values": {"filled_shells": {"Zr 4d": {"electrons_per_atom": 3.1, "centre_eV": -1.89, "lower_mark_eV": -6.4, "upper_mark_eV": -0.4}, "In 5s": {"electrons_per_atom": 1.1, "centre_eV": -6.11, "lower_mark_eV": -7.9, "upper_mark_eV": -3.6}, "In 5p": {"electrons_per_atom": 2.4, "centre_eV": -2.38, "lower_mark_eV": -5.8, "upper_mark_eV": -0.9}, "S 3p": {"electrons_per_atom": 4.4, "centre_eV": -5.85, "lower_mark_eV": -6.9, "upper_mark_eV": -4.2}}, "states_at_the_fermi_level_per_eV_per_atom": 0.48, "mean_states_per_eV_per_atom_in_ranges_from_the_fermi_level": {"−1.5 to 0 eV": 0.83, "−0.3 to 0 eV": 0.49, "0 to 0.3 eV": 0.47, "0 to 1.5 eV": 0.61}, "shares_at_the_fermi_level_percent": {"Zr 4d": 85, "In 5p": 7, "S 3p": 2, "the rest": 5}, "states_at_the_fermi_level_per_eV_per_atom_of_its_element": {"Zr 4d": 0.68, "In 5s": 0.009, "In 5p": 0.17, "S 3p": 0.037}}, "ground_state": {"method": "r²SCAN", "program": "our DFT code", "energy_above_hull_meV_per_atom": 54, "magnetic_order": "none"}, "notes_on_the_results": {"notes": ["Within 1.5 eV of the Fermi level the density of states, per eV and atom and averaged over about 0.1 eV, is highest (1.12) at −0.70 eV. It stays above half of that from −2.38 to −0.28 eV, which reaches beyond those 1.5 eV. Within 1.5 eV of the Fermi level it is lowest (0.43) at +0.25 eV.", "The remaining notes are on the crystal's structure and ground state.", "Another structure of this formula, one from Alexandria in space group Cmcm, lies 46 meV per atom below the crystal."]}, "run_times": {"this_property": ["Our DFT code, r²SCAN single point with density of states (10 atoms, 500 k-points, 2,888-point k-mesh for the density of states): 48 s on 16 vCPUs (AMD EPYC)."]}}